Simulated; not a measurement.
{"material": "amorphous Si₃N₄", "defect": "S in place of Si", "method": "These results are calculated by density functional theory, in the hybrid HSE06 unless a key names another functional. The film is modelled by 6 periodic cells, with no surface, which were chosen from 32 for a low energy, a wide gap and few dangling bonds. First learned NEP potentials quenched them from the melt at about 20 K/ps and a chosen density, with springs against gas molecules, and the learned PET-MAD-S 1.6 annealed those. r²SCAN then aged each by keeping whichever of over 100 local disturbances lowered it, and r²SCAN+rVV10 relaxed it to zero stress. Plain r²SCAN then relaxed its atoms once more. Each site is a random Si atom of a cell. The film only relaxes about the defect, and isn't melted or annealed with it, so an impurity that was there during growth may be bonded otherwise. Our plane-wave PAW DFT code relaxed each charge at fixed volume and spin, first in r²SCAN (500 eV) from distorted starts and from the neighbouring charges' structures, and then in HSE06 (450 eV) from the best of those, at Γ. Spin–orbit coupling and zero-point motion are left out. Charged cells have Kumagai and Oba's correction, and vertical levels that of Gake et al., both in our own code, with the film's dielectric constants from perturbation theory in r²SCAN, at Γ in one to three of its cells.", "known_error": "In our tests, mostly on vacancies, H and main-group guests in oxides and nitrides, a site's thermodynamic level in HSE06 moved by 0.05 eV in VASP at the same structures (root mean square), by 0.2 in a cell four times as large, and by 0.2 with 60% more starts, which moved a mean of six sites by 0.1. Most hardly moved, and a few by 1 eV or more. Those starts moved HSE06's vertical levels by 0.4 eV, and formation energies in both HSE06 and r²SCAN by 0.2, apart from two sites in Si₃N₄. Where we compared them, HSE06's gaps of such cells lay from about 1.5 eV under measured ones (SiO₂ and AlN) to about 1 over (Nb₂O₅), so whether a level near an edge is in a real film's gap isn't settled.", "check_against_measurements": "We found no measured level of an identified defect in an amorphous nitride. In HSE06, eleven vertical levels in amorphous oxides were 0.9 eV from measured absorption, photoemission and detrapping energies (root mean square), which misses our bar of 0.6, though an absorption also has the attraction that these leave out. The error in a change was 1.2 eV, against 2.1 for predicting none. HSE06's thermodynamic levels in two silicate glasses failed against redox potentials in melts: under 80% of pairs were in order, and changes were worse than predicting none. A melt compensates each charge and these cells don't, and the errors follow the defect's charge, by about 1 eV for each unit.", "definitions": "A level is the Fermi level at which two relaxed charges are equal in energy, whatever barrier lies between them. A vertical level keeps the atoms of its first charge, and has no attraction between electron and hole. Each method's edges are its own highest filled and lowest empty levels of the same cell with nothing added. They can be tail states, and they and the film's own traps can lie on the miscoordinated atoms that a fast quench leaves. U is the level at which a charge gains an electron less that at which it loses one. It is given only at sites where every carrier is on or beside the defect, and the spin on the S changes in both steps with no bond between anions made or broken, so its mean needn't be the difference of the mean levels. A carrier counts as spread if under about half of it lies in a sphere of 15 atoms' volume. So small a cell can't hold a shallow, hydrogen-like state. A state with no unpaired electron is spin-restricted. Each method has its own state of each charge, which is the lowest that it found, except that one with a spread carrier has to be 0.7 eV lower to count, and one with a carrier trapped elsewhere 0.5 eV. Charges that weren't tried can be lower, as the film itself can trap further carriers. A bond is any contact within 0.45 Å of the covalent radii's sum that no third atom bridges at over 80°. Formation energies have the Fermi level at the method's own valence edge, and exchange atoms with orthorhombic S₈ and Si. They leave out what the glass itself gained, where undoing the defect shows a gain. If the S held all the change, its formal valence would be the charge plus 4. An atom's spin or share is that in its Voronoi cell.", "charges_tried": ["+2", "+1", "0", "−1"], "site": "3 of 6", "place_angstrom": [0.0, 9.91, 2.71], "bonds_of_the_Si_that_was_there_in_r2scan": "N at 1.70, N at 1.72, N at 1.79, N at 1.82 Å", "the_host_cells_atoms_by_number_of_bonds_in_r2scan": {"N": {"2": 2, "3": 58, "4": 4}, "Si": {"4": 46, "5": 2}}, "structure_before_relaxing_made_from_the_r2scan_host": {"lattice_angstrom": [[10.363, -0.041, -0.136], [-0.044, 10.863, -0.003], [-0.137, -0.004, 10.615]], "positions_angstrom": {"N1": [3.04, 2.51, 8.43], "N2": [-0.09, 9.05, 1.24], "N3": [1.96, 9.87, 6.26], "N4": [-0.07, 11.38, 4.75], "N5": [0.28, 3.41, 8.57], "N6": [6.81, 1.57, 6.49], "N7": [0.49, 6.35, 8.91], "N8": [5.92, 7.85, 3.99], "N9": [4.31, 0.57, 6.84], "N10": [3.05, 3.86, 4.14], "N11": [4.93, 1.54, 4.39], "N12": [10.06, 4.34, 0.41], "N13": [9.51, 6.53, 1.94], "N14": [2.11, 1.58, 4.83], "N15": [7.26, 5.48, 0.38], "N16": [8.99, 7.84, 4.51], "N17": [4.69, 0.67, 9.92], "N18": [4.78, 9.0, 10.05], "N19": [0.64, 0.8, 7.42], "N20": [9.69, 5.72, 6.24], "N21": [2.15, 7.24, 5.91], "N22": [6.83, 2.34, 9.8], "N23": [4.6, 6.34, 0.4], "N24": [0.63, 3.12, 2.92], "N25": [9.13, 1.8, 0.97], "N26": [2.05, 4.66, 6.71], "N27": [8.69, 7.51, 9.84], "N28": [7.23, 5.23, 6.66], "N29": [8.1, 3.93, 2.38], "N30": [4.66, 8.51, 6.81], "N31": [4.69, 3.41, 6.43], "N32": [3.4, 6.92, 8.5], "N33": [0.88, 5.75, 4.14], "N34": [4.54, 5.79, 5.53], "N35": [4.69, 3.61, 0.44], "N36": [1.81, 2.39, 0.62], "N37": [10.05, 8.76, 7.19], "N38": [7.55, 8.2, 1.79], "N39": [2.55, 10.18, 0.77], "N40": [6.65, 3.65, 4.76], "N41": [8.69, -0.62, 2.88], "N42": [6.31, 1.79, 1.8], "N43": [3.6, 1.41, 2.37], "N44": [8.1, 1.71, 3.92], "N45": [7.56, 7.81, 6.54], "N46": [8.73, 0.95, 8.56], "N47": [0.87, 8.62, 3.64], "N48": [9.04, 2.95, 6.47], "N49": [3.75, 7.38, 2.89], "N50": [0.96, 0.48, 2.42], "N51": [7.62, 5.99, 4.08], "N52": [3.59, 9.48, 4.52], "N53": [2.67, 10.45, 8.66], "N54": [5.63, 10.14, 2.57], "N55": [8.56, 5.0, 8.76], "N56": [6.17, 7.05, 8.76], "N57": [2.23, 7.42, 0.35], "N58": [7.39, 10.55, 0.2], "N59": [5.56, 5.2, 2.7], "N60": [2.22, 4.71, 9.71], "N61": [8.18, 10.38, 5.86], "N62": [0.71, 9.08, 9.41], "N63": [2.53, 4.99, 1.76], "N64": [6.62, 9.94, 8.14], "Si65": [9.86, 1.98, 7.73], "Si66": [3.51, 10.14, 10.1], "Si67": [7.54, 6.21, 9.46], "Si68": [3.42, 2.16, 3.93], "Si69": [7.61, 0.29, 7.33], "Si70": [-0.07, 7.1, 3.56], "Si71": [3.61, 1.02, 8.36], "Si72": [1.25, 0.56, 5.87], "Si73": [4.93, 6.43, 3.76], "Si74": [6.28, 8.32, 7.52], "Si75": [5.98, 10.22, 9.72], "Si76": [1.0, 5.84, 5.91], "Si77": [5.22, 0.94, 2.8], "Si78": [3.81, 9.92, 6.21], "Si79": [7.52, 7.58, 3.44], "Si80": [2.05, 8.69, 4.9], "Si81": [8.7, 0.21, 4.36], "Si82": [7.75, 2.52, 5.39], "Si83": [1.98, 3.71, 8.28], "Si84": [2.07, 6.41, 9.5], "Si85": [8.74, 4.54, 7.14], "Si86": [10.15, 4.77, 9.37], "Si87": [2.92, 3.82, 0.46], "Si88": [9.01, 7.86, 0.9], "Si89": [2.27, 0.89, 1.43], "Si90": [6.99, 4.6, 3.44], "Si91": [5.61, 5.08, 0.93], "Si92": [0.8, 1.6, 3.7], "Si93": [5.21, 1.77, 6.05], "Si94": [1.71, 4.5, 3.22], "Si95": [7.26, 9.9, 1.81], "Si96": [1.07, 9.98, 7.97], "Si97": [3.63, 7.11, 6.8], "Si98": [0.2, 2.86, 1.2], "Si99": [5.88, 4.57, 6.0], "Si100": [3.42, 4.32, 5.73], "Si101": [7.94, 2.22, 2.23], "Si102": [5.66, 2.2, 0.15], "Si103": [3.22, 6.58, 1.46], "Si104": [8.75, 5.05, 1.27], "Si105": [8.83, 8.81, 6.04], "Si106": [4.71, 7.31, 9.63], "Si107": [1.38, 8.93, 0.37], "Si108": [10.0, 7.84, 8.69], "Si109": [8.15, 6.4, 5.68], "Si110": [8.03, 1.26, 10.16], "Si111": [4.7, 8.87, 3.36], "S112": [0.0, 9.91, 2.71]}}, "gap_in_hse06_ev": 4.19, "gap_in_r2scan_ev": 3.3, "levels": [{"charges": "+2/+1", "above_valence_edge_in_hse06_ev": 0.51, "below_conduction_edge_in_hse06_ev": 3.68, "above_valence_edge_in_r2scan_ev": -0.12}, {"charges": "+1/0", "above_valence_edge_in_hse06_ev": 0.03, "below_conduction_edge_in_hse06_ev": 4.16, "above_valence_edge_in_r2scan_ev": -0.58}, {"charges": "0/−1", "above_valence_edge_in_hse06_ev": 2.72, "below_conduction_edge_in_hse06_ev": 1.46, "above_valence_edge_in_r2scan_ev": 1.97}, {"charges": "+2/0", "above_valence_edge_in_hse06_ev": 0.27, "below_conduction_edge_in_hse06_ev": 3.92, "above_valence_edge_in_r2scan_ev": -0.35}], "vertical_levels": [{"from_charge": "+1", "to_charge": "0", "above_valence_edge_in_hse06_ev": 0.81, "below_conduction_edge_in_hse06_ev": 3.38}, {"from_charge": "−1", "to_charge": "0", "above_valence_edge_in_hse06_ev": 0.9, "below_conduction_edge_in_hse06_ev": 3.29}], "u_by_charge_in_hse06_ev": {"+1": -0.48, "0": 2.69}, "states_in_hse06": [{"charge": "+2", "unpaired_electrons": 0, "lowest_of_the_charges_tried_at_fermi_levels": "below 0.27 eV", "formation_energy_in_r2scan_ev": 6.23, "correction_included_in_hse06_ev": 0.77, "bonds_of_the_added_S": "N at 1.50, N at 1.59, N at 1.63, N at 1.65 Å", "other_minima": [{"uncorrected_energy_over_this_in_hse06_ev": 0.24, "unpaired_electrons": 0}, {"uncorrected_energy_over_this_in_hse06_ev": 0.35, "unpaired_electrons": 2, "carriers": "some trapped elsewhere in the film"}, {"uncorrected_energy_over_this_in_hse06_ev": 0.49, "unpaired_electrons": 2, "carriers": "some trapped elsewhere in the film"}], "unpaired_electrons_tried_in_either_method": [0, 2], "starts": {"HSE06": 4, "r²SCAN": 20}, "largest_force_ev_per_angstrom": 0.017, "relaxed_positions_of_atoms_that_moved_over_0.15_angstrom": {"N4": [-0.09, 11.6, 4.87], "N13": [9.47, 6.38, 1.86], "N33": [0.77, 5.62, 4.15], "N41": [8.92, -0.64, 2.9], "N47": [0.85, 9.04, 3.72], "N51": [7.95, 5.95, 3.97], "Si70": [-0.67, 6.43, 3.7], "Si104": [8.69, 4.95, 1.13]}}, {"charge": "+1", "unpaired_electrons": 1, "carriers": "on or beside the defect", "formation_energy_in_r2scan_ev": 6.11, "correction_included_in_hse06_ev": 0.17, "bonds_of_the_added_S": "N at 1.53, N at 1.61, N at 1.64 Å", "atoms_with_most_spin": [{"atom": "N47", "spin": 0.28, "from_the_added_atom_angstrom": 1.5, "bonds": "S at 1.53, Si at 1.69 Å"}, {"atom": "S112", "spin": 0.24}, {"atom": "N41", "spin": 0.21, "from_the_added_atom_angstrom": 2.9, "bonds": "Si at 1.69, Si at 1.76, Si at 1.83 Å"}], "other_minima": [{"uncorrected_energy_over_this_in_hse06_ev": -0.47, "unpaired_electrons": 1, "carriers": "some trapped elsewhere in the film"}, {"uncorrected_energy_over_this_in_hse06_ev": 0.16, "unpaired_electrons": 1}], "unpaired_electrons_tried_in_either_method": [1], "starts": {"HSE06": 3, "r²SCAN": 24}, "largest_force_ev_per_angstrom": 0.035, "relaxed_positions_of_atoms_that_moved_over_0.15_angstrom": {"N13": [9.45, 6.42, 1.85], "N16": [9.13, 7.99, 4.49], "N33": [0.72, 5.62, 4.16], "N41": [7.91, -0.85, 3.26], "N47": [1.19, 8.8, 3.54], "N51": [8.0, 6.01, 4.06], "N54": [5.35, 10.08, 2.38], "Si70": [-0.73, 6.49, 3.7], "Si79": [7.61, 8.22, 3.5], "Si95": [7.02, 9.91, 1.73], "Si104": [8.69, 4.98, 1.15], "S112": [0.28, 9.76, 2.76]}}, {"charge": "0", "unpaired_electrons": 0, "carriers": "on or beside the defect", "lowest_of_the_charges_tried_at_fermi_levels": "above 0.27 eV and below 2.72 eV", "formation_energy_in_r2scan_ev": 5.53, "bonds_of_the_added_S": "N at 1.55, N at 1.64, N at 1.71 Å", "unpaired_electrons_tried_in_either_method": [0, 2], "starts": {"HSE06": 2, "r²SCAN": 32}, "largest_force_ev_per_angstrom": 0.016, "relaxed_positions_of_atoms_that_moved_over_0.15_angstrom": {"N13": [9.43, 6.43, 1.85], "N16": [9.08, 8.02, 4.48], "N33": [0.71, 5.63, 4.16], "N41": [7.7, -0.76, 3.36], "N47": [1.23, 8.76, 3.49], "N51": [8.04, 5.94, 4.09], "N54": [5.27, 10.07, 2.31], "N59": [5.69, 5.28, 2.73], "N61": [8.27, 10.42, 5.99], "Si70": [-0.74, 6.51, 3.69], "Si79": [7.58, 8.35, 3.51], "Si90": [7.12, 4.67, 3.45], "Si95": [6.98, 9.96, 1.75], "Si104": [8.68, 5.0, 1.15], "S112": [0.22, 9.72, 2.8]}}, {"charge": "−1", "unpaired_electrons": 1, "carriers": "on or beside the defect", "lowest_of_the_charges_tried_at_fermi_levels": "above 2.72 eV", "formation_energy_in_r2scan_ev": 7.49, "correction_included_in_hse06_ev": 0.18, "bonds_of_the_added_S": "N at 1.64, N at 1.70, N at 2.13 Å", "atoms_with_most_spin": [{"atom": "S112", "spin": 0.41}, {"atom": "N47", "spin": 0.26, "from_the_added_atom_angstrom": 2.1, "bonds": "Si at 1.66, Si at 1.69, S at 2.13 Å"}, {"atom": "N50", "spin": 0.16, "from_the_added_atom_angstrom": 1.7, "bonds": "S at 1.70, Si at 1.72, Si at 1.74 Å"}], "unpaired_electrons_tried_in_either_method": [1], "starts": {"HSE06": 2, "r²SCAN": 26}, "largest_force_ev_per_angstrom": 0.028, "relaxed_positions_of_atoms_that_moved_over_0.15_angstrom": {"N8": [5.87, 8.0, 4.0], "N33": [0.82, 5.6, 4.19], "N41": [7.75, -0.9, 3.37], "N47": [1.12, 8.21, 3.6], "N50": [0.82, 0.57, 2.24], "N51": [7.51, 6.21, 4.09], "N54": [5.27, 10.11, 2.3], "N61": [8.3, 10.42, 5.99], "Si73": [5.07, 6.5, 3.75], "Si79": [7.54, 8.04, 3.53], "Si81": [8.56, 0.13, 4.39], "Si95": [6.99, 9.87, 1.8], "S112": [0.22, 9.89, 2.66]}}]}